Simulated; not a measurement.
{"formula": "MgTiCoRh", "space_group": "F-43m", "property": "orbital make-up of the electronic states", "method": {"name": "r²SCAN, with Löwdin's projections of the states", "program": "our DFT code", "known_error": "In our tests on 61 crystals, our DFT code and VASP agreed within 0.05 eV on a centre and 1 point on a share nine times in ten, but another choice of orbitals often changes a share by 10 to 60% of itself, and typically moves a centre by 0.1 eV, or by 0.3 for an early metal's d and 0.7 for a metal's p."}, "notes": ["Our DFT code projects the states on free atoms' orbitals, made orthogonal by Löwdin's method, and our own script averages over energy, so counts and shares are approximate.", "A shell's centre is the mean energy of the middle 80% of its filled states, over all its element's atoms, and its marks are the means around their 10% and 90% points. Its count includes its share of the bonds, so a formally empty shell has one too.", "Energies are from the Fermi level, and states are counted down to −12 eV, or −17 for Ti 3d. A shell may have gaps between its marks, so its centre is a mean and needn't be a level. Weight in a distant band can pull a mark far out, and the centre too.", "Densities of states are of both spins, and are converged to about 5%, except beside narrow peaks and in dips. Those at the Fermi level are averaged over about 0.1 eV, so beside a steep edge they take in its tail.", "The rest of the states lies in shells that aren't named, such as most elements' outer s, or in no orbital, as between the atoms. Most metals' empty p shells aren't projected on, so their neighbours' counts and shares take in part of that weight.", "The remaining notes are on the crystal's structure and ground state.", "r²SCAN puts the magnetic metals Cr, Fe and Co too low in energy beside many of their compounds, so one that has been made can seem unstable, most of all where that element is among its competing phases.", "r²SCAN can give a metal moments that are too large, or that the real one lacks, and can choose the wrong order."], "values": {"filled_shells": {"Ti 3d": {"electrons_per_atom": 2.9, "centre_eV": -2.17, "lower_mark_eV": -4.2, "upper_mark_eV": -0.5}, "Co 3d": {"electrons_per_atom": 8.0, "centre_eV": -1.69, "lower_mark_eV": -3.3, "upper_mark_eV": -0.8}, "Rh 4d": {"electrons_per_atom": 8.5, "centre_eV": -2.99, "lower_mark_eV": -4.2, "upper_mark_eV": -1.5}}, "states_at_the_fermi_level_per_eV_per_atom": 0.35, "mean_states_per_eV_per_atom_in_ranges_from_the_fermi_level": {"−1.5 to 0 eV": 1.05, "−0.3 to 0 eV": 0.3, "0 to 0.3 eV": 0.4, "0 to 1.5 eV": 0.6}, "shares_at_the_fermi_level_percent": {"Ti 3d": 36, "Co 3d": 19, "Rh 4d": 14, "the rest": 31}, "states_at_the_fermi_level_per_eV_per_atom_of_its_element": {"Ti 3d": 0.5, "Co 3d": 0.26, "Rh 4d": 0.19}}, "structure": {"cell": {"a": 6.053}, "sites": [["Mg", "4a", 0, 0, 0], ["Ti", "4b", 0.5, 0.5, 0.5], ["Co", "4c", 0.25, 0.25, 0.25], ["Rh", "4d", 0.75, 0.75, 0.75]], "relaxed_in": "r²SCAN", "starting_structure": "a calculated one from the Alexandria database"}, "ground_state": {"method": "r²SCAN", "program": "our DFT code", "energy_above_hull_meV_per_atom": 74, "magnetic_order": "antiferromagnetic"}, "notes_on_the_results": {"notes": ["Within 1.5 eV of the Fermi level the density of states, per eV and atom and averaged over about 0.1 eV, is highest (1.89) at −1.20 eV. It stays above half of that from −2.03 to −0.53 eV, which reaches beyond those 1.5 eV. Within 1.5 eV of the Fermi level it is lowest (0.28) at −0.10 eV."]}, "run_times": {"this_property": ["Our DFT code, r²SCAN single point with density of states (16 atoms, 6×6×6 k-mesh, 11×11×11 k-mesh for the density of states, spin-polarised): 2.9 min on 16 vCPUs (AMD EPYC)."]}}